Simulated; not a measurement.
{"formula": "MoMn2P", "space_group": "Cmcm", "property": "electric field gradients and quadrupole couplings", "method": {"name": "r²SCAN", "program": "dft", "known_error": "In our tests on 74 crystals, none a known magnet or with a U, 83 quadrupole couplings lay typically 10% from the measured ones, but small ones can be far off, and in four salts with nearly degenerate d orbitals Fe's Mössbauer splittings were mostly 1.6 to 3 times too large."}, "notes": ["The gradients are for atoms at rest. Vzz is the tensor's principal value of largest size. A coupling is the size of eQVzz/h, for the isotope's tabulated quadrupole moment Q (Stone, IAEA, INDC(NDS)-0833, 2021).", "The gradients are those of the magnetic state, whose order, uneven filling of the orbitals or slight distortion can give a site a gradient or an asymmetry that the structure's symmetry forbids. Where it makes a site's atoms differ, the largest is given. An NQR line leaves out the hyperfine field of that order, which would split it.", "The remaining notes are on the crystal's structure and ground state.", "r²SCAN can give a metal moments that are too large, or that the real one lacks, and can choose the wrong order."], "caution": "Some of these results are doubtful; see the notes after them.", "structure": {"cell": {"a": 3.348, "b": 8.992, "c": 6.843}, "sites": [["Mo", "4c", 0, 0.0466, 0.25], ["Mn", "8f", 0, 0.3617, 0.0483], ["P", "4c", 0, 0.7654, 0.25]], "relaxed_in": "r²SCAN", "starting_structure": "a calculated one from the Alexandria database"}, "values": {"sites": {"Mo": {"Vzz_1e21_V_per_m2": 1.89, "asymmetry": 0.3, "isotope": "95Mo", "quadrupole_coupling_size_MHz": 1.0, "highest_NQR_line_MHz": 0.296}, "Mn": {"Vzz_1e21_V_per_m2": -1.21, "asymmetry": 0.85, "Vzz_axis": "at 26° to its shortest bond (to P)", "isotope": "55Mn", "quadrupole_coupling_size_MHz": 9.67, "highest_NQR_line_MHz": 2.62}, "P": {"Vzz_1e21_V_per_m2": 0.54, "asymmetry": 0.56}}}, "ground_state": {"method": "r²SCAN", "program": "dft", "energy_above_hull_meV_per_atom": 29, "magnetic_order": "antiferromagnetic"}, "notes_on_the_results": {"notes": ["By Löwdin's projections, Mn's d orbitals hold 5.84 electrons, and dxy + dx²−y² − (dxz + dyz)/2 − dz² is 0.00, with z along the axis of Vzz. These counts move charge from anions to cations, so they compare only between sites with like neighbours, and to about 0.03 electron. A positive imbalance makes Vzz more positive, but uneven p orbitals, which aren't counted, often outweigh it.", "At Mo and P, a coarser mesh of k-points may change the gradient by up to a quarter, or by 0.04 × 10²¹ V/m² where it is small.", "Where the asymmetry is near 1, Vzz's sign and axis say little."]}, "run_times": {"this_property": ["r²SCAN single point with electric field gradients, 2 runs (16 atoms, spin-polarised): 39 s (440 k-points) and 78 s (910 k-points) on 16 vCPUs (AMD EPYC).", "r²SCAN single point (16 atoms, 440 k-points, spin-polarised): 65 s on 16 vCPUs (AMD EPYC).", "Together these used 49 vCPU-minutes."]}}